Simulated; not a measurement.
{"formula": "Sr3ZrTi2O9", "space_group": "P-3m1", "property": "band gap under pressure", "method": {"name": "r²SCAN, from cells of slightly less and more volume with the shape and atoms relaxed, at 0 K", "program": "dft", "known_error": "In our tests of r²SCAN on nine mostly stiff crystals without moments, the gap's dE/d ln V was on average 1.0 eV from the measured one and its dE/dP 7 meV per GPa, though a soft crystal's error per GPa can be many times that."}, "notes": ["The remaining notes are on the crystal's structure and ground state.", "The gap in r²SCAN is typically 20 to 30% too narrow, by our tests."], "structure": {"cell": {"a": 5.631, "c": 6.918}, "sites": [["Sr", "1a", 0, 0, 0], ["Sr", "2d", "1/3", "2/3", 0.3235], ["Zr", "1b", 0, 0, 0.5], ["Ti", "2d", "1/3", "2/3", 0.8383], ["O", "3e", 0.5, 0, 0], ["O", "6i", 0.1715, 0.8285, 0.6751]], "relaxed_in": "r²SCAN", "starting_structure": "a calculated one from the Alexandria database"}, "values": {"gap_slope_with_pressure_meV_per_GPa": 14.5, "gap_slope_with_log_volume_eV": -2.59, "least_direct_gap_slope_with_log_volume_eV": -2.94, "hydrostatic_bulk_modulus_GPa": 179}, "ground_state": {"method": "r²SCAN", "program": "dft", "energy_above_hull_meV_per_atom": 21, "band_gap_eV": 2.65, "magnetic_order": "none"}, "notes_on_the_results": {"notes": ["With 2% less and more volume (steps of 0.02 in ln V), and the shape and atoms relaxed, the pressure changes by +3.74 and −3.42 GPa, which is a bulk modulus of 179 GPa. Each 1% of volume changes a by 0.33% and c by 0.35%.", "The r²SCAN gap changes by +51 meV when squeezed and by −52 meV when stretched, so dE/d ln V is −2.59 eV and dE/dP is 14.5 meV per GPa.", "The least direct gap changes by +59 meV when squeezed and by −59 meV when stretched, so its dE/d ln V is −2.94 eV and its dE/dP is 16.5 meV per GPa."]}, "run_times": {"this_property": ["r²SCAN relaxation in a fixed cell, 5 runs (15 atoms, 288 k-points): from 7 s (2 steps) to 16 s (6 steps) on 16 vCPUs (AMD EPYC), summing to 63 s.", "r²SCAN single point with band energies, 3 runs (15 atoms, 4×4×4 k-mesh): from 11 s (bands at 45 k-points) to 14 s (bands at 51 k-points) on 4 vCPUs, summing to 39 s.", "Together these used 19 vCPU-minutes."]}}